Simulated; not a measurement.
{"formula": "Ti6InGa2", "space_group": "P4_2/mnm", "property": "Bader charges", "method": {"name": "r²SCAN, with Bader's analysis of an all-electron density by linearised augmented plane waves (LAPW), on the structure that was relaxed by PAW", "program": "The DFT code, after a first analysis in the DFT code", "known_error": "LAPW is used since a first analysis by PAW showed a very flat density between the atoms. There a small change of the density can create, remove or multiply the electrons outside the atoms, and the DFT code warns that even a small error or strain can change an atom's charge by over 1 e. We give no figure for LAPW's own error, and these values are for one functional, one volume and one k-mesh, and for its default basis. A larger basis can still change or remove a faint maximum."}, "notes": ["Sites are numbered by element in the order of the structure's list, and are given only where an element's atoms differ by 0.05 e or more.", "A Bader charge is not an oxidation state: in a salt it's usually smaller, and in an alloy it also counts how the atoms share the space.", "Our own script averages the atoms' charges, and gives any maximum of the density on a bond between two like atoms of a non-metal or metalloid to those atoms.", "Electrons between the atoms, as in an electride, count as an atom's unless the density has a maximum there.", "The remaining notes are on the crystal's structure and ground state.", "r²SCAN can give a metal moments that are too large, or that the real one lacks, and can choose the wrong order."], "caution": "The crystal's structure or ground state is in some doubt; see the notes after the results.", "structure": {"cell": {"a": 8.84, "c": 3.936}, "sites": [["Ti", "4f", 0.3314, 0.3314, 0], ["Ti", "8i", 0.0138, 0.6643, 0], ["In", "2a", 0, 0, 0], ["Ga", "4g", 0.3274, 0.6726, 0]], "relaxed_in": "r²SCAN", "starting_structure": "a calculated one from the Alexandria database"}, "values": {"mean_charges_e": {"Ti": 0.61, "In": -0.92, "Ga": -1.3}, "charges_of_unlike_sites_e": {"Ti1": 0.7, "Ti2": 0.56}, "mean_basin_volumes_Å3": {"Ti": 14.2, "In": 23.6, "Ga": 22.1}, "electrons_outside_the_atoms_per_formula_unit": 0.13}, "ground_state": {"method": "r²SCAN", "program": "dft", "energy_above_hull_meV_per_atom": 75, "magnetic_order": "antiferromagnetic"}, "notes_on_the_results": {"notes": ["The density has maxima away from the nuclei, whose 0.13 electrons per formula unit belong to no atom.", "Those maxima are faint: on the way to a nearby nucleus the density falls by at most 0.092%. The charges of a formula unit's atoms add up to the electrons outside the atoms, and so depend on them too.", "A run by PAW on the same build, with a cutoff of 700 eV, has 0.13 electrons per formula unit outside the atoms, and the same charges within 0.01 e.", "The LAPW run was spin-polarised, and its cell of 18 atoms ended with an absolute magnetisation of 9.09 μB, for the first analysis's 8.88.", "The remaining notes are on the crystal's structure and ground state.", "In its magnetic order, a distortion shifts atoms by up to 0.02 Å, which is averaged out in the structure that is given."]}, "run_times": {"this_property": ["r²SCAN single point with Bader charges (18 atoms, 288 k-points, spin-polarised): 6.1 min on 16 vCPUs (Intel Xeon).", "r²SCAN all-electron LAPW single point with Bader charges (18 atoms, 288 k-points, spin-polarised): 8.2 min on 16 vCPUs (Intel Xeon).", "r²SCAN single point with Bader charges (18 atoms, 288 k-points, spin-polarised, 700 eV cutoff): 83 s on 16 vCPUs (Intel Xeon).", "Together these used 4.2 vCPU-hours."]}}